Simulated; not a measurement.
{"formula": "Sr2LaSbO6", "space_group": "Pn-3", "property": "lattice thermal conductivity", "of": {"temperature_K": 300}, "method": {"name": "harmonic phonons by finite displacements in r²SCAN", "program": "Our DFT code for the forces and phonopy 4.13 for the interpolation, with our own scripts for the force constants and sums", "known_error": "In our tests of r²SCAN, 11 of 136 crystals with a measured structure had an imaginary mode, and in 7 crystals whose lowest mode was at 20i to 73i cm⁻¹, VASP's lay within 9 cm⁻¹ of it."}, "notes": ["The values leave out spin–orbit coupling.", "The remaining notes are on the crystal's structure and ground state.", "The gap in r²SCAN is typically 20 to 30% too narrow, by our tests."], "caution": "Some of these results are doubtful; see the notes after them.", "structure": {"origin_choice": 2, "cell": {"a": 8.495}, "sites": [["Sr", "2a", 0.25, 0.25, 0.25], ["Sr", "6d", 0.25, 0.75, 0.75], ["La", "4b", 0, 0, 0], ["Sb", "4c", 0.5, 0.5, 0.5], ["O", "24h", 0.0355, 0.5434, 0.7721]], "relaxed_in": "r²SCAN", "starting_structure": "a calculated one from the Materials Project"}, "values": {"conductivity_W_per_m_K": null}, "ground_state": {"method": "r²SCAN", "program": "our DFT code", "energy_above_hull_meV_per_atom": 36, "magnetic_order": "none"}, "notes_on_the_results": {"notes": ["No conductivity was calculated, since the Boltzmann equation needs every phonon to be real.", "There are imaginary modes at 4 of the 4 wavevectors that were calculated. The lowest calculated mode is 82i cm⁻¹ at Γ. It has 59% of its kinetic energy on O and 41% on Sr. O moves furthest. So the crystal would distort at 0 K, unless zero-point motion prevents it. Heat can make such a structure stable, which harmonic phonons can't show.", "The remaining notes are on the crystal's structure and ground state.", "The crystal lies 36 meV per atom above another structure of this formula, one from the Materials Project in space group P2_1/c."]}, "run_times": {"this_property": ["Our DFT code, r²SCAN single point (40 atoms, 16 k-points): 41 s on 4 vCPUs (Intel Xeon).", "Our DFT code, r²SCAN single point, 51 runs: from 7 s (40 atoms, 16 k-points) to 65 s (80 atoms, 8 k-points) on 16 vCPUs, summing to 27 min.", "Our DFT code, r²SCAN DFPT permittivity and Born charges with their ground state (40 atoms, 3×3×3 k-mesh, further k-points of its own for the field's response): 39 s on 16 vCPUs (Intel Xeon).", "phonopy, phonon spectrum and thermal properties from given force constants (40 atoms): 9 s on 4 vCPUs (AMD EPYC).", "phonopy, phonon density of states from given force constants (40 atoms): 4 s on 4 vCPUs (AMD EPYC).", "Together these used 7.6 vCPU-hours."]}}